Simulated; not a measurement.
{"formula": "Zr2W4Al3C3", "space_group": "C2/c", "property": "orbital make-up of the electronic states", "method": {"name": "r²SCAN, with Löwdin's projections of the states", "program": "our DFT code", "known_error": "In our tests on 61 crystals, our DFT code and VASP agreed within 0.05 eV on a centre and 1 point on a share nine times in ten, but another choice of orbitals often changes a share by 10 to 60% of itself, and typically moves a centre by 0.1 eV, or by 0.3 for an early metal's d and 0.7 for a metal's p."}, "notes": ["Our DFT code projects the states on free atoms' orbitals, made orthogonal by Löwdin's method, and our own script averages over energy, so counts and shares are approximate.", "A shell's centre is the mean energy of the middle 80% of its filled states, over all its element's atoms, and its marks are the means around their 10% and 90% points. Its count includes its share of the bonds, so a formally empty shell has one too.", "Energies are from the Fermi level, and states are counted down to −17 eV. A shell may have gaps between its marks, so its centre is a mean and needn't be a level. Weight in a distant band can pull a mark far out, and the centre too.", "Densities of states are of both spins, and are converged to about 5%, except beside narrow peaks and in dips. Those at the Fermi level are averaged over about 0.1 eV, so beside a steep edge they take in its tail.", "The rest of the states lies in shells that aren't named, such as most elements' outer s, or in no orbital, as between the atoms. Most metals' empty p shells aren't projected on, so their neighbours' counts and shares take in part of that weight.", "These states are calculated without spin–orbit coupling, which would split W 5d."], "values": {"filled_shells": {"Zr 4d": {"electrons_per_atom": 3.0, "centre_eV": -2.9, "lower_mark_eV": -7.7, "upper_mark_eV": -0.5}, "W 5d": {"electrons_per_atom": 4.9, "centre_eV": -3.65, "lower_mark_eV": -8.2, "upper_mark_eV": -0.6}, "Al 3p": {"electrons_per_atom": 2.4, "centre_eV": -3.67, "lower_mark_eV": -7.6, "upper_mark_eV": -1.4}, "C 2p": {"electrons_per_atom": 3.2, "centre_eV": -5.4, "lower_mark_eV": -7.2, "upper_mark_eV": -3.0}}, "states_at_the_fermi_level_per_eV_per_atom": 0.45, "mean_states_per_eV_per_atom_in_ranges_from_the_fermi_level": {"−1.5 to 0 eV": 0.43, "−0.3 to 0 eV": 0.5, "0 to 0.3 eV": 0.38, "0 to 1.5 eV": 0.43}, "shares_at_the_fermi_level_percent": {"W 5d": 56, "Zr 4d": 21, "Al 3p": 7, "C 2p": 6, "the rest": 10}, "states_at_the_fermi_level_per_eV_per_atom_of_its_element": {"Zr 4d": 0.56, "W 5d": 0.75, "Al 3p": 0.12, "C 2p": 0.12}}, "structure": {"cell": {"a": 9.299, "b": 5.383, "c": 13.926, "beta": 103.4}, "sites": [["Zr", "8f", 0.0426, 0.0824, 0.8848], ["W", "8f", 0.1091, 0.409, 0.0794], ["W", "8f", 0.2272, 0.4191, 0.4206], ["Al", "4e", 0, 0.4268, 0.25], ["Al", "8f", 0.2437, 0.1578, 0.2502], ["C", "4c", 0.25, 0.25, 0], ["C", "8f", 0.0823, 0.2464, 0.5]], "relaxed_in": "r²SCAN", "starting_structure": "a calculated one from the Open Quantum Materials Database"}, "ground_state": {"method": "r²SCAN", "program": "our DFT code", "energy_above_hull_meV_per_atom": 29, "magnetic_order": "none"}, "notes_on_the_results": {"notes": ["Within 1.5 eV of the Fermi level the density of states, per eV and atom and averaged over about 0.1 eV, is highest (0.56) at −1.10 eV. Within 1.5 eV of the Fermi level it is lowest (0.30) at −1.35 eV."]}, "run_times": {"this_property": ["Our DFT code, r²SCAN single point with density of states (24 atoms, 8×8×8 k-mesh, 15×15×15 k-mesh for the density of states): 5.2 min on 16 vCPUs (AMD EPYC)."]}}